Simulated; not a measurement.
{"formula": "AgFe2F8", "space_group": "C2/m", "property": "dielectric response", "method": {"name": "r²SCAN+U (U = 2.5 eV on Fe) finite displacements for the vibrations and the Born charges, by forces and Berry phases, and HSE06 perturbation theory for the electronic permittivity, at 0 K, in its magnetic order", "program": "dft", "known_error": "In our tests of this method on magnetic insulators in which HSE06 gave a value, most of them with a U, the electronic permittivity was typically 5% from the measured one (12 crystals, whose mean errors reached 10%), and the static one typically 7% (15, many measured at room temperature, whose mean errors reached 21%), but no tested crystal had a moment on a 4d or 5d metal."}, "notes": ["Perturbation theory here doesn't take r²SCAN with spin, so the electronic permittivity is HSE06's, on the same structure.", "The indices and the reflectance, at normal incidence, hold well below the gap and above the vibrations, and the polarisability is by Clausius and Mossotti's relation. A single permittivity is a mean over directions, and the single index and the reflectance follow from the mean electronic permittivity. The principal indices are listed lowest first, and the birefringence is their spread.", "Tensors have x along a and y in the plane of a and b, and a Born tensor is that of the atom at its site's listed position, with a row for each direction of the field. An element's sites are numbered in the structure's order.", "The listed frequencies are harmonic, at Γ and transverse, with each degenerate set given once. Stability away from Γ wasn't calculated.", "The remaining notes are on the crystal's structure and ground state.", "r²SCAN+U can choose the wrong magnetic order, or give one to a crystal that really has none."], "caution": "Some of these results are doubtful; see the notes after them.", "values": {"static_permittivity": 8.72, "electronic_permittivity": 3.01, "ionic_permittivity": 5.71, "refractive_index": 1.74, "principal_refractive_indices": [1.643, 1.667, 1.888], "birefringence": 0.244, "reflectance_below_the_gap": 0.072, "electronic_polarisability_Å3_per_formula_unit": 13.1, "static_permittivity_tensor": [[9.01, 0, -0.49], [0, 11.3, 0], [-0.49, 0, 5.83]], "electronic_permittivity_tensor": [[3.35, 0, -0.37], [0, 2.78, 0], [-0.37, 0, 2.92]], "born_charges_e": [{"site": "Ag", "mean": 2.47, "tensor": [[2.88, 0, 0.03], [0, 1.78, 0], [-0.45, 0, 2.76]]}, {"site": "Fe", "mean": 3.68, "tensor": [[4.11, 0, -0.7], [0, 3.88, 0], [-0.39, 0, 3.05]]}, {"site": "F1", "mean": -1.17, "tensor": [[-1.75, 0, 0.86], [0, -0.53, 0], [0.96, 0, -1.24]]}, {"site": "F2", "mean": -1.27, "tensor": [[-2.09, 0, 0.36], [0, -0.7, 0], [0.42, 0, -1.02]]}, {"site": "F3", "mean": -1.24, "tensor": [[-0.85, -0.04, -0.27], [0.07, -1.77, -0.25], [-0.38, 0.05, -1.08]]}], "infrared_active_frequencies_cm-1": [86, 111, 159, 180, 197, 231, 240, 271, 299, 323, 330, 359, 419, 488, 570], "permittivity_that_each_adds": [0.41, 0.23, 0.1, 0.51, 0.89, 0.58, 0.46, 0.08, 0.46, 0.15, 0.6, 0.39, 0.2, 0.49, 0.15], "other_optical_frequencies_cm-1": [73, 127, 129, 187, 214, 218, 271, 297, 314, 324, 420, 424, 458, 490, 568], "highest_polar_longitudinal_frequency_cm-1": 663}, "structure": {"cell": {"a": 8.207, "b": 6.309, "c": 5.372, "beta": 100.27}, "sites": [["Ag", "2a", 0, 0, 0], ["Fe", "4i", 0.3167, 0, 0.5523], ["F", "4i", 0.2007, 0, 0.828], ["F", "4i", 0.4412, 0, 0.2775], ["F", "8j", 0.1423, 0.192, 0.3433]], "relaxed_in": "r²SCAN+U (U = 2.5 eV on Fe)", "starting_structure": "a calculated one from the Alexandria database"}, "ground_state": {"method": "r²SCAN+U", "program": "dft", "energy_above_hull_meV_per_atom": 82, "magnetic_order": "antiferromagnetic"}, "notes_on_the_results": {"notes": ["Of the 5.71 that the ions add to the mean permittivity, 0.89 comes from the vibration at 197 cm⁻¹ (kinetic energy 69% F and 31% Fe), 0.60 from that at 330 cm⁻¹ (68% F and 29% Fe) and 0.58 from that at 231 cm⁻¹ (71% F, 16% Fe and 14% Ag). The lowest vibration that adds 0.1 or more is at 86 cm⁻¹ (49% Ag, 40% F and 11% Fe), and adds 0.41. The polar vibrations' mean frequency, weighted by what each adds and taken over inverse squares, is 191 cm⁻¹.", "The lowest optical vibration's kinetic energy is 99% F, and the highest one's 93% F.", "Where the gap without exact exchange is narrow or closed, as it is here, HSE06's electronic permittivity can be far off.", "The structure's symmetry forbids piezoelectricity.", "For comparison, the crystal was relaxed again and calculated wholly in PBEsol, with a U of 5 eV on Ag and 3.5 eV on Fe. Its volume there is 0.7% larger. Its gap on the k-mesh is then 1.42 eV. That gives a mean electronic permittivity of 4.16 and a static one of 10.3, with the lowest vibration at 72 cm⁻¹. That relaxation, and any run in PBEsol with phonons or Berry phases, count in this record's times, but not in its values.", "The remaining notes are on the crystal's structure and ground state.", "The crystal has moments on Ag, which has no U, and in our tests on such compounds the gap in r²SCAN+U was typically a third of HSE06's."]}, "run_times": {"this_property": ["r²SCAN+U finite-difference Γ-point phonons with their ground state (22 atoms, 96 k-points, spin-polarised): 8.8 min on 16 vCPUs (AMD EPYC).", "r²SCAN+U single point with Berry-phase polarisation, 21 runs (22 atoms, 196 k-points, spin-polarised): 25 s to 2.4 min each on 16 vCPUs, summing to 26 min.", "HSE06 single point (22 atoms, 30 k-points, spin-polarised): 84 s on 16 vCPUs (Intel Xeon).", "HSE06 DFPT permittivity and Born charges with their ground state (22 atoms, 30 k-points, further k-points of its own for the field's response, spin-polarised): 8.7 min on 32 vCPUs (Intel Xeon).", "PBEsol+U single point, 4 runs (22 atoms, spin-polarised): from 16 s to 30 s (both of those: 36 k-points) on 4 vCPUs (Intel Xeon), summing to 84 s.", "PBEsol+U single point (22 atoms, 147 k-points, spin-polarised): 24 s on 16 vCPUs (Intel Xeon).", "PBEsol+U search for the lowest filling of the orbitals, 2 runs (22 atoms, 9 k-points, spin-polarised, light settings): 10 to 15 s each on 4 vCPUs (Intel Xeon).", "PBEsol+U relaxation (22 atoms, 36 k-points, spin-polarised, 6 steps): 11 s on 16 vCPUs (Intel Xeon).", "PBEsol+U single point with band energies, 3 runs (22 atoms, 147 k-points, spin-polarised): from 17 s (bands at 14 k-points) to 33 s (bands at 79 k-points) on 16 vCPUs (Intel Xeon), summing to 71 s.", "PBEsol+U DFPT Γ-point phonons, permittivity and Born charges with their ground state (22 atoms, 96 k-points, further k-points of its own for the field's response, spin-polarised): 5.5 min on 16 vCPUs (Intel Xeon).", "Together these used 16 vCPU-hours."]}}